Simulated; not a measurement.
{"formula": "CdTe", "space_group": "F-43m", "property": "barrier to an ion's migration", "of": {"ion": "Cd", "charge": 2, "mechanism": "vacancy", "path": "the easiest"}, "method": {"name": "r²SCAN+rVV10 in a supercell, on paths from nudged elastic bands in the learned potential PET-MAD", "program": "The DFT code, with UPET 0.3.1 and ASE 3.30 for the paths", "known_error": "For doubly charged ions in crystals without moments we have compared only four barriers with measurements, which plain r²SCAN missed by 0.1 to 0.3 eV, three of them too low."}, "notes": ["The barrier is the least energy, above the lowest form of one isolated vacancy, at which the hops that were found join into an endless path. The energy to make the vacancy, its binding to other defects, and zero-point motion are left out.", "The supercell has 54 atoms and repeats every 13.8 Å, with the crystal's lattice held. The vacancy is made by removing Cd²⁺, against a uniform background charge, so no polaron goes with it.", "The potential's own values and the size corrections come from structures that the learned potential PET-MAD relaxed and DFT didn't. The potential was trained on r²SCAN, and has no notion of charge.", "Each energy has its own size correction, for the strain between the defect and its periodic copies, which the potential finds in a cell of 324 atoms. By a sum over point charges, the charge's interaction with its copies makes the barrier too high by about 0.7 eV divided by the static permittivity, which wasn't calculated.", "The search follows a limited number of forms and hops, and can miss a lower path.", "Fixed settings of the search for hops, unless a run says otherwise: BFGS relaxes the defect's forms to 0.015 eV/Å or for 150 steps, whichever comes first. A band starts with 5 to 9 images between its ends, and has springs of 1 eV/Å² and the improved tangent. FIRE moves it to 0.3 eV/Å or for 25 steps, and then, with its top image climbing and looser limits for the others, to 0.04 eV/Å or for 80 steps. A band that passes a resting place is split there. A top image that hasn't settled is then moved on its own, by BFGS. A hop is given up if its ends relax to other places, if over 0.12 eV/Å is left on its top image, or if an atom jumps over 2.2 Å between images. In a larger cell BFGS relaxes each form and saddle to 0.01 eV/Å or for 110 steps, with a saddle kept from moving along its band. Any band still running 120 minutes into the search is stopped, and so is any relaxation at 180 minutes.", "Fixed settings of DFT's correction of a hop: it takes up to 10 quasi-Newton steps, which start from the potential's force constants and move no atom over 0.2 Å. They end once the next is predicted to change the energy by under 0.02 eV, or 0.06 after the last that is allowed, and that change is added. A saddle whose first forces reach 0.15 eV/Å (rms) is also tested by a step off it.", "The values leave out spin–orbit coupling.", "The remaining notes are on the crystal's structure and ground state.", "Without spin–orbit coupling, a narrow gap in r²SCAN+rVV10 of a compound of Sb, Te, Hg or Tl can be too wide as well as too narrow.", "With spin–orbit coupling a gap in r²SCAN+rVV10 is usually too narrow, so it needn't be nearer the real one than the gap without."], "values": {"barrier_eV": 0.97, "path_crosses_the_crystal": "in all three directions", "hops_calculated_in_DFT": [{"between": "two Cd sites", "length_Å": 4.61, "direction": "along ⟨110⟩", "saddle_above_the_lowest_form_eV": 0.97}], "neighbours_of_the_moving_ion": {"at_the_limiting_saddle": "5 Te at 2.73 to 3.19 Å and 2 Cd at 3.67 Å", "nearest_other_atom_there": "Te at 4.27 Å", "nearest_Te_there_had_they_not_moved": "2.33 to 3.49 Å", "nearest_Te_when_it_is_on_its_lattice_site": "4 at 2.82 Å"}, "size_correction_in_the_barrier_eV": 0.01, "by_the_learned_potential_alone": {"barrier_eV": 0.99, "energies_along_the_limiting_hop_without_size_correction_eV": [0.0, 0.08, 0.29, 0.55, 0.83, 0.98, 0.9, 0.63, 0.32, 0.1, 0.0], "limiting_hop_bows_by_Å": 0.8}}, "structure": {"cell": {"a": 6.52}, "sites": [["Cd", "4a", 0, 0, 0], ["Te", "4c", 0.25, 0.25, 0.25]], "relaxed_in": "r²SCAN+rVV10", "starting_structure": "a measured one from the Crystallography Open Database"}, "ground_state": {"method": "r²SCAN+rVV10", "program": "dft", "energy_above_hull_meV_per_atom": 0, "magnetic_order": "none"}, "notes_on_the_results": {"notes": ["On the potential's vacancy and saddle, r²SCAN+rVV10 found forces of 0.08 eV/Å (rms). Relaxing them in r²SCAN+rVV10 moved atoms by up to 0.08 Å. That took 1 step for the vacancy and 1 step for the saddle.", "In the supercell the potential has 0.98 eV for the saddle that limits its own easiest path, and on the same structures, with no atom moved, a second potential, PET-OMat, has 0.92 eV."]}, "run_times": {"this_property": ["The learned potential PET-MAD, relaxations and nudged elastic bands for a vacancy's hops (53 atoms, at least 1 path, minima and saddles relaxed again with 323 atoms): 1.7 min on 16 vCPUs (AMD EPYC).", "The learned potential PET-MAD, finite-difference Hessian to precondition DFT's steps, 2 runs (53 atoms): 44 s each on 4 vCPUs (AMD EPYC).", "r²SCAN+rVV10 single point, 4 runs (53 atoms, 1 k-point, charged cell): 58 s to 1.7 min each on 16 vCPUs (AMD EPYC), summing to 4.8 min.", "Together these used 1.8 vCPU-hours."]}}